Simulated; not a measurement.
{"formula": "Nb2Al", "space_group": "P4_2/mnm", "property": "pair of antisites", "of": {"defect": "Al and Nb on each other's sites", "charge": 0}, "method": {"name": "r²SCAN supercell, relaxed in a fixed cell", "program": "dft", "known_error": "It wasn't checked against measurement; in seven tests a larger cell changed it by up to 0.34 eV, and may change it by more where the two atoms aren't neighbours or leave their sites."}, "notes": ["Two nearby atoms of unlike elements, from among Al and Nb, were exchanged in a supercell of 60 atoms that repeats every 10.3 Å, and all atoms were relaxed in the fixed cell.", "An element's sites are numbered in the order in which the structure lists them."], "structure": {"cell": {"a": 9.968, "c": 5.16}, "sites": [["Nb", "4f", 0.3961, 0.3961, 0], ["Nb", "8i", 0.1273, 0.465, 0], ["Nb", "8j", 0.1814, 0.1814, 0.2528], ["Al", "2a", 0, 0, 0], ["Al", "8i", 0.0669, 0.739, 0]], "relaxed_in": "r²SCAN", "starting_structure": "a calculated one from the Materials Project"}, "values": {"energy_to_exchange_two_nearby_atoms_eV": 1.46}, "ground_state": {"method": "r²SCAN", "program": "dft", "energy_above_hull_meV_per_atom": 0, "magnetic_order": "none"}, "notes_on_the_results": {"notes": ["The cheapest pair is Al2–Nb3 (2.91 Å), whose exchange takes 1.46 eV.", "The mean distance to the atoms that were nearest to each site goes from 2.82 to 2.84 Å with Nb on Al2's site (7 Nb and 3 Al, which end at 2.71 to 2.95 Å) and from 2.58 to 2.64 Å with Al on Nb3's site (2 Nb).", "A learned potential (PET-OMat) gave DFT its first guesses, and found no other low minimum by pushing the atoms around this pair, leaving aside any in which it goes back. Also relaxed: Al2–Nb2 (2.80 Å), at the same energy; Al2–Nb2 (2.81 Å), 0.05 eV higher; Al2–Nb1 (3.04 Å), 0.07 eV higher; Al2–Nb2 (2.83 Å), 0.09 eV higher; Al1–Nb1 (2.97 Å), 0.14 eV higher; Al2–Nb3 (2.87 Å), 0.19 eV higher; Al1–Nb3 (2.87 Å), 0.30 eV higher; Al1–Nb2 (4.81 Å), 0.36 eV higher; Al1–Nb2 (4.54 Å), 0.46 eV higher. Part of that comparison is only on the relaxation's coarser k-points."]}, "run_times": {"this_property": ["The learned potential PET-OMat, relaxations of a supercell with an antisite pair (60 atoms, 10 defect positions): 26 s on 16 vCPUs (AMD EPYC).", "r²SCAN relaxation in a fixed cell, 11 runs (60 atoms, 3×3×3 k-mesh): from 59 s to 1.7 min (both of those: 5 steps) on 16 vCPUs (AMD EPYC), summing to 14 min.", "r²SCAN single point, 27 runs: from 26 s (30 atoms, 320 k-points) to 3.6 min (60 atoms, 160 k-points) on 16 vCPUs (AMD EPYC), summing to 54 min.", "r²SCAN single point (30 atoms, 54 k-points): 18 s on 4 vCPUs (AMD EPYC).", "Together these used 18 vCPU-hours.", "Its runs, timed or not, include those on the perfect crystal."]}}